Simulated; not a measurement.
{"formula": "K2NiPuO6", "space_group": "I4/mmm", "property": "Bader charges", "method": {"name": "r²SCAN+U (U = 2.4 eV on Ni and 1 eV on Pu), with Bader's analysis of the density", "program": "our DFT code", "known_error": "In our tests on over 100 crystals, our DFT code's and VASP's mean charges of an element differed by 0.01 e in the median, and by about 0.3 e at most, in perchlorates, where our DFT code's match a calculation with all the electrons."}, "notes": ["Sites are numbered by element in the order of the structure's list, and are given only where an element's atoms differ by 0.05 e or more.", "A Bader charge is not an oxidation state: in a salt it's usually smaller, and in an alloy it also counts how the atoms share the space.", "Our own script averages the atoms' charges, and gives any maximum of the density on a bond between two like atoms of a non-metal or metalloid to those atoms.", "The values leave out spin–orbit coupling.", "The remaining notes are on the crystal's structure and ground state.", "The ground state's two gaps alone don't show whether spin–orbit coupling has inverted the bands.", "In our tests on oxides, the gap in r²SCAN with a U missed measured ones by 0.5 eV on average, and was about as often too wide as too narrow.", "r²SCAN+U can choose the wrong magnetic order, or give one to a crystal that really has none.", "With a U, an order of the d orbitals can distort a crystal far more than it really does."], "caution": "The crystal's structure or ground state is in some doubt; see the notes after the results.", "values": {"mean_charges_e": {"K": 0.85, "Ni": 1.5, "Pu": 2.72, "O": -0.99}, "charges_of_unlike_sites_e": {"O1": -0.95, "O2": -1.0}, "mean_basin_volumes_Å3": {"K": 16.0, "Ni": 8.1, "Pu": 12.7, "O": 12.7}}, "structure": {"cell": {"a": 5.587, "c": 8.285}, "sites": [["K", "4d", 0, 0.5, 0.25], ["Ni", "2a", 0, 0, 0], ["Pu", "2b", 0, 0, 0.5], ["O", "4e", 0, 0, 0.2705], ["O", "8h", 0.2404, 0.2404, 0]], "relaxed_in": "r²SCAN+U (U = 2.4 eV on Ni and 1 eV on Pu)", "starting_structure": "a calculated one from the Alexandria database"}, "ground_state": {"method": "r²SCAN+U", "program": "our DFT code", "energy_above_hull_meV_per_atom": 107, "magnetic_order": "ferromagnetic"}, "notes_on_the_results": {"notes": ["The remaining notes are on the crystal's structure and ground state.", "The crystal's relaxation began in space group Fm-3m with 10 atoms in the primitive cell, and didn't keep that symmetry.", "The ground state's moments on plutonium are the spins alone, without the orbital moments that spin–orbit coupling brings. The real moments on plutonium, and their order, may be quite different, or they may vanish."]}, "run_times": {"this_property": ["Our DFT code, r²SCAN+U single point with Bader charges (20 atoms, 432 k-points, spin-polarised): 46 s on 16 vCPUs (Intel Xeon)."]}}